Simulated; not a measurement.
{"formula": "Ca4Al3CrSiBO14", "space_group": "P1", "property": "refractive index and optical absorption", "method": {"name": "r²SCAN+U by independent particles, moved to HSE06's gap, without excitons, local fields, phonons or spin–orbit coupling", "program": "dft", "known_error": "We have no test on magnets, and in our tests on 54 other crystals with direct gaps over 1.2 eV, it missed the refractive index measured below the gap by 3% on average."}, "notes": ["In a magnet one shift for all transitions is crude, and those within an ion's own shell, which colour many such crystals, are missing.", "The onsets share the error of HSE06's gap. In our tests on 44 magnetic insulators of 3d metals, HSE06 missed the measured gap, mostly an edge of absorption, by 0.7 eV on average, and was usually too wide.", "The remaining notes are on the crystal's structure and ground state.", "In our tests on oxides, the gap in r²SCAN with a U missed measured ones by 0.5 eV on average, and was about as often too wide as too narrow.", "r²SCAN+U can choose the wrong magnetic order, or give one to a crystal that really has none."], "caution": "The crystal's structure or ground state is in some doubt; see the notes after the results.", "values": {"refractive_index_at_long_wavelengths": 1.71, "electronic_permittivity": 2.93, "refractive_index_at_589_nm": 1.73, "refractive_index_at_589_nm_by_polarisation": {"at 40° from c": 1.71, "at 39° from b": 1.73, "at 4° from a": 1.76}, "birefringence_at_long_wavelengths": 0.045, "birefringence_at_589_nm": 0.05, "abbe_number": 47, "onset_of_direct_absorption_at_1_per_μm_eV": 4.04, "onset_above_band_gap_eV": 0.17, "onset_of_direct_absorption_at_10_per_μm_eV": 6.49, "direct_absorption_at_589_nm_per_μm": 0, "efficiency_of_an_ideal_solar_cell_0.5_μm_thick_by_direct_absorption_percent": 0.0}, "structure": {"cell": {"a": 4.993, "b": 7.606, "c": 7.633, "alpha": 89.37, "beta": 88.82, "gamma": 90.07}, "sites": [["Ca", "1a", 0, 0, 0], ["Ca", "1a", -0.001, 0.823, 0.5316], ["Ca", "1a", 0.0293, 0.5119, 0.8642], ["Ca", "1a", 0.9873, 0.3229, 0.3255], ["Al", "1a", 0.4678, 0.2997, 0.0371], ["Al", "1a", 0.5032, 0.1399, 0.683], ["Al", "1a", 0.509, 0.6645, 0.1741], ["Cr", "1a", 0.5453, 0.5169, 0.5474], ["Si", "1a", 0.4488, 0.0108, 0.3258], ["B", "1a", 0.5637, 0.8014, 0.8301], ["O", "1a", 0.2056, 0.5199, 0.5446], ["O", "1a", 0.2804, 0.8043, 0.8314], ["O", "1a", 0.3072, 0.492, 0.1086], ["O", "1a", 0.3021, 0.0642, 0.512], ["O", "1a", 0.3105, 0.2431, 0.8431], ["O", "1a", 0.308, 0.8237, 0.2784], ["O", "1a", 0.3219, 0.1471, 0.1849], ["O", "1a", 0.6854, 0.6574, 0.7069], ["O", "1a", 0.6962, 0.7568, 0.9997], ["O", "1a", 0.7013, 0.9667, 0.7616], ["O", "1a", 0.7008, 0.3077, 0.5795], ["O", "1a", 0.716, 0.5866, 0.3465], ["O", "1a", 0.7687, 0.0105, 0.3266], ["O", "1a", 0.8097, 0.2994, 0.0411]], "relaxed_in": "r²SCAN+U (U = 1 eV on Cr)", "starting_structure": "a calculated one from the Materials Project"}, "ground_state": {"method": "r²SCAN+U", "program": "dft", "energy_above_hull_meV_per_atom": 42, "magnetic_order": "ferromagnetic", "kind_of_order_is_decided_in_this_method": false}, "notes_on_the_results": {"notes": ["Every transition is moved up by 1.59 eV, which makes the least direct gap 3.90 eV, as in HSE06. The band gap in HSE06 is 3.87 eV, and without phonons nothing is absorbed between the two.", "The transition across r²SCAN+U's least direct gap, at Γ, is forbidden or nearly so: its Kane energy 2|p|²/m is under 0.01 eV. No transition at that point up to 3.0 eV higher has a mean Kane energy of 1 eV.", "Some polarisation reaches 1 per μm at 3.90 eV, and at 4.24 eV all of them do, a spread of 0.34 eV. The first polarisation lies at 41° from c and the last at 41° from b, 67° apart. In between, the strongest absorption falls back to 0.51 per μm, at 4.02 eV.", "Up to 11 eV, the mean ε₂, smoothed, has peaks of 0.43 at 4.4 eV and 2.1 at 8.1 eV.", "The remaining notes are on the crystal's structure and ground state.", "The magnetic order is undecided, since the lowest states are too close to rank with confidence.", "The gap depends on the order: in r²SCAN+U and on the same k-points, another state, with opposed spins and no net moment, has a gap that is 0.16 eV wider."]}, "run_times": {"this_property": ["HSE06 single point with band energies (24 atoms, 32 k-points, bands at 5 k-points, spin-polarised): 2.4 min on 16 vCPUs (AMD EPYC).", "r²SCAN+U single point with independent-particle optics, 2 runs (24 atoms, 128 k-points, spin-polarised): 69 s (1 k-point for the optics, 58 empty bands) and 14 min (91 empty bands) on 16 vCPUs (AMD EPYC).", "Together these used 4.7 vCPU-hours."]}}